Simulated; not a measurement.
{"formula": "Ba3(AsO4)2", "space_group": "R-3m", "property": "point defect", "of": {"defect": "As vacancy"}, "method": {"name": "r²SCAN supercell at one k-point, searched from several starting structures in PBEsol, corrected for its size, and set against HSE06's band edges", "program": "VASP 6.6.1, with our DFT code for the band edges and the permittivity, our DFT code for the search for higher spins, and pydefect 0.10.1 for the correction", "known_error": "This sort of defect wasn't checked systematically, but donors' levels deeper than 0.1 eV were 0.4 eV from measured ones on average, and anion vacancies' 0.6 eV; formation energies were 0.5 eV off for Schottky and Frenkel pairs, nearly all in halides, and a like calculation of neutral oxygen vacancies was 0.8 eV off."}, "notes": ["Charges from +3 to −5 were calculated, in a supercell of 52 atoms whose images lie 9.7 Å apart. There, at one mean-value k-point, away from Γ, VASP relaxed 62 defect structures with PBEsol, and then, with r²SCAN, the best at each charge that the defect held. A relaxation stops, often at its first step in the second functional, once it is predicted to gain under 4 meV more in the first or 8 meV in the second, and that gain is counted. One that runs out of steps may have up to 50 meV left. The size correction (after Kumagai and Oba) uses a static permittivity of 10 to 23 by axis.", "The remaining notes are on the crystal's structure and ground state.", "The gap in r²SCAN is typically 20 to 30% too narrow, by our tests."], "caution": "Some of these results are doubtful; see the notes after them.", "structure": {"cell": {"a": 5.783, "c": 21.291}, "sites": [["Ba", "3a", 0, 0, 0], ["Ba", "6c", 0, 0, 0.2061], ["As", "6c", 0, 0, 0.4071], ["O", "6c", 0, 0, 0.3279], ["O", "18h", 0.1595, 0.8405, 0.5659]], "relaxed_in": "r²SCAN", "starting_structure": "a measured one from the Crystallography Open Database"}, "values": {"host_band_gap_eV": 6.28, "stable_charges": null, "transition_levels": [{"charges": "+3/+2", "above_valence_band_eV": null, "below_conduction_band_eV": null}, {"charges": "+2/+1", "above_valence_band_eV": 2.11, "below_conduction_band_eV": 4.17}, {"charges": "+1/0", "above_valence_band_eV": null, "below_conduction_band_eV": null}, {"charges": "0/-1", "above_valence_band_eV": null, "below_conduction_band_eV": null}, {"charges": "-1/-3", "above_valence_band_eV": null, "below_conduction_band_eV": null}, {"charges": "-3/-4", "above_valence_band_eV": null, "below_conduction_band_eV": null}, {"charges": "-4/-5", "above_valence_band_eV": null, "below_conduction_band_eV": null}], "formation_energy_with_fermi_level_at_valence_band_top_eV": {"+3": null, "+2": -1.18, "+1": 0.93, "0": 4.12, "-1": 7.31, "-2": 11.15, "-3": null, "-4": 19.19, "-5": 23.43}, "formation_energy_with_fermi_level_in_mid_gap_eV": 4.07, "growth_for_these_energies": {"favours_the_defect": "most", "chemical_potentials_from_elements_at_0_K_eV": {"As": -5.38}, "in_equilibrium_with": ["O₂ gas at 1000 K and 1 bar", "solid BaO from the Materials Project"]}, "opposite_growth": {"chemical_potentials_from_elements_at_0_K_eV": {"As": 0.0}, "in_equilibrium_with": ["elemental As"], "adds_to_formation_energy_eV": 5.38}, "unpaired_electrons": {"+3": 4, "+2": 1, "+1": 0, "0": 1, "-1": 0, "-3": 0, "-4": 1, "-5": 0}}, "ground_state": {"method": "r²SCAN", "program": "our DFT code", "energy_above_hull_meV_per_atom": 0, "magnetic_order": "none"}, "notes_on_the_results": {"notes": ["Aligned by the mean electrostatic potential, HSE06's valence-band top lies 0.82 eV below r²SCAN's, and its conduction-band bottom 0.34 eV above r²SCAN's, whose gap is 5.12 eV with the supercell's settings. Unless it is said below, a deep level stays put while those edges move, so its depth changes by that edge's shift.", "A charge between −1 and −3 may be stable too.", "At a charge of −5, its 4 nearest O (at first 1.69 Å away) move about 0.4 Å outwards. At a charge of −4, with one unpaired electron and 92% of the atoms' spin on two O, its 4 nearest O (at first 1.69 Å away) move about 0.3 Å outwards. At a charge of −3, one O atom nearby moves 2.3 Å, into the empty site, and then has 1 O at 1.48 Å, while one other O atom moves 1.6 Å away from the site. At a charge of −1, one O atom nearby moves 1.7 Å, into the empty site, and then has 2 O at 1.47 Å, while one other O atom moves 1.6 Å away from the site. At a charge of 0, with one unpaired electron and 77% of the atoms' spin on two O, one O atom nearby moves 1.7 Å, into the empty site, and then has 2 O at 1.39 to 1.43 Å.", "Where a closed shell's last filled and first empty orbitals lay close in energy and were at least partly localised, our DFT code relaxed it in r²SCAN both without spin and as a triplet. For the charge of +3, where they lay 0.20 eV apart, the triplet was then relaxed in VASP too, and there it lies 0.28 eV lower than the closed shell, and so takes its place. The same test on that triplet gave a quintet, which was then relaxed in VASP too, and there it lies 0.21 eV lower than the triplet, and so takes its place. No state with opposed spins and no net moment was sought.", "The following capture's numbers are only for information, and aren't settled, since its level isn't. At a charge of 0 the defect can capture a hole from the valence-band top, which frees 3.19 eV. The atoms then rearrange, by 14.6 amu^½ Å in mass-weighted distance, and give 2.24 eV to phonons, so the emission peaks at 0.95 eV. Of that relaxation, 0.41 eV is the correction for the cell's size, mostly for the ions' polarisation beyond it. The motion and its forces are only those within the cell. An atom moves by 1.5 Å or more, so that distance is too long if a like site lies nearer. By the forces that set off that motion, the phonons' mean energy is 29 meV, and so the Huang–Rhys factor is 78. That makes the band 0.60 eV wide at half its height in the cold, and 0.84 eV at 300 K. The two states' parabolas cross 0.10 eV up, which is the classical barrier to capture without light. Any error in HSE06's gap passes into these energies. One pair of parabolas doesn't describe so long a move, so the phonons' energy, the Huang–Rhys factor and the barrier can't be trusted. The hole is taken from its band's edge, though by this method it first traps itself in this crystal, by 0.98 eV, which would lower the zero-phonon line by as much. In our tests in GaN, this method's emission peaks were 0.15 to 0.9 eV too low.", "At a charge of −3 or above, the vacancy's holes can bond the anions around it in many ways. So further starting structures brought those anions together, or moved one towards the empty site. The most promising new structures, if any, were also relaxed in r²SCAN, and count where it finds them clearly lower. A still lower one isn't ruled out. At a charge of −5 the correction for the cell's size is 4.7 eV. It takes the charge as a point, and hasn't been tested here at so high a charge, so what rests on that state is less sure than usual.", "This method gives each carrier all of its band edge's move from r²SCAN to HSE06, or none of it, though a carrier may really take a part. Carriers that several atoms near the defect share are given none, which may leave the calculated state too low at a charge of +3 and +2. So the energy at a charge of +3 turns on that, and isn't settled. That leaves the list of stable charges and the levels (+3/+2), (+1/0), (0/−1), (−3/−4) and (−4/−5) unsettled.", "Where this defect's charge is +3, −1, −2 or −3, an atom has left its site, or a carrier lies some way off, so the defect has no clear centre. The size correction's point charge is then put at whichever of several places, among the defect's parts, makes the correction largest. One point charge describes so extended a defect only roughly, so those energies and their levels are less sure.", "These numbers aren't settled, and are only for information. The charges that came out stable are +3, +2, +1, 0, −1, −3, −4 and −5. With the Fermi level at the valence-band top, the formation energy came out at −2.12 eV at a charge of +3.", "O₂ is taken as no richer than at 1000 K and 1 bar, and all else is at 0 K. With the Fermi level less than 0.59 eV above the valence-band top, or near enough to the conduction-band bottom, its energy is below zero, so it would form until it had pushed the Fermi level back.", "The size correction reaches 4.7 eV, so the energy at a charge of −3, −4 and −5 is less sure. By this method, the last hole at a charge of +3 is bound hardly more deeply, if at all, than one that traps itself in the perfect crystal, which gains 0.98 eV with its self-interaction avoided. So it may belong or pass to the host, and that charge may not be stable. The charges 0 and −4 are stable by 0.01 eV at most, which is within this method's error, so they may not all be stable. Its structure at a charge of +3, +2 and +1 isn't described here, and may differ by bonds that are broken or made. Only the nearest neighbours are listed, so longer bonds may be left out. HSE06 often makes so wide a gap too narrow, by a few tenths of an eV or, in the widest, by over 2 eV, so levels may lie further from one edge or both than is given, and one just inside the true gap may be missed. The edges' error also passes into the formation energies of charged states, and of those with a shallow or localised carrier.", "At one or more charges, the potentials at the distant atoms, on which the correction for the supercell's size is aligned, disagree among themselves. So that correction is unusually uncertain there, and the values that it's likeliest to spoil aren't given."]}, "run_times": {"this_property": ["Our DFT code, r²SCAN single point (13 atoms, 4×4×4 k-mesh): 7 s on 4 vCPUs (AMD EPYC).", "Our DFT code, HSE06 single point with band energies (13 atoms, 25 k-points, bands at 1 k-point): 20 s on 16 vCPUs (AMD EPYC).", "Our DFT code, r²SCAN single point with band energies (13 atoms, 108 k-points, bands at 4 k-points): 11 s on 4 vCPUs (AMD EPYC).", "Our DFT code, r²SCAN DFPT Γ-point phonons, permittivity and Born charges with their ground state (13 atoms, 4×4×4 k-mesh, further k-points of its own for the field's response): 24 s on 16 vCPUs (AMD EPYC).", "pydefect, finite-size charge corrections, 80 runs: 2 to 5 s each on 4 vCPUs, summing to 3.3 min.", "Our DFT code, r²SCAN relaxation of a supercell's atoms, to compare its spins, 4 runs (51 atoms, 1 k-point): from 2.5 min (5 steps) to 6.7 min (spin-polarised, 4 steps) on 4 vCPUs (Intel Xeon), summing to 15 min.", "Its runs, timed or not, include those on the perfect crystal, and any on an element, but not those behind its hull of competing phases."]}}